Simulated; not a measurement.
{"formula": "Ca11GaSb9", "space_group": "Iba2", "property": "spin–orbit splittings at the band edges", "method": {"name": "r²SCAN with spin–orbit coupling", "program": "dft", "known_error": "In our tests on 11 semiconductors with no atom heavier than tellurium, r²SCAN's split-off energies were typically 5% under the measured ones (in Carrier and Wei, arXiv:cond-mat/0403409), while its gaps are usually too narrow, and its spin splittings have had only one test against measurement (Sakano et al., arXiv:1205.3005)."}, "notes": ["The bands, and so the gap, were made self-consistent with spin–orbit coupling, with no atom moved.", "Coordinates of k are in the reciprocal axes of the conventional cell.", "The remaining notes are on the crystal's structure and ground state.", "Without spin–orbit coupling, a narrow gap in r²SCAN+rVV10 of a compound of Sb, Te, Hg or Tl can be too wide as well as too narrow.", "With spin–orbit coupling a gap in r²SCAN+rVV10 is usually too narrow, so it needn't be nearer the real one than the gap without."], "caution": "The crystal's structure or ground state is in some doubt; see the notes after the results.", "values": {"r²SCAN_gap_without_the_coupling_eV": 1.15, "r²SCAN_gap_with_the_coupling_eV": 1.05, "valence_top_at": "near k = (0, 0.08, 0)", "conduction_bottom_at": "near k = (0.5, 0.5, 0.25)", "valence_spin_splitting_meV": 5, "valence_spin_splitting_coefficient_α_eV_Å": 0.07, "conduction_spin_splitting_meV": 5}, "structure": {"cell": {"a": 11.781, "b": 12.422, "c": 16.697}, "sites": [["Ca", "4a", 0, 0, 0], ["Ca", "8c", 0.0719, 0.2764, 0.0204], ["Ca", "8c", 0.0911, 0.2729, 0.3386], ["Ca", "8c", 0.1587, 0.1725, 0.6801], ["Ca", "8c", 0.1831, 0.4417, 0.8079], ["Ca", "8c", 0.183, 0.4474, 0.5517], ["Ga", "4a", 0, 0, 0.2846], ["Sb", "4b", 0, 0.5, 0.4284], ["Sb", "8c", 0.0356, 0.3905, 0.1822], ["Sb", "8c", 0.1307, 0.114, 0.177], ["Sb", "8c", 0.1445, 0.1367, 0.8674], ["Sb", "8c", 0.1773, 0.1784, 0.4978]], "relaxed_in": "r²SCAN+rVV10", "starting_structure": "a calculated one from the Materials Project"}, "ground_state": {"method": "r²SCAN+rVV10", "program": "dft", "energy_above_hull_meV_per_atom": 0, "magnetic_order": "none"}, "notes_on_the_results": {"notes": ["Without the coupling, neither edge is a threefold level that lies clear of the other bands, so no split-off energy is given.", "Spins at the valence edge: the band's two branches lie 5.2 meV apart. The edge lies 0.042 Å⁻¹ from Γ, where time reversal makes them meet, and 1.2 meV higher than the band there. Near Γ they part by 2αk, with a linear coefficient α of 0.07 eV Å along [1 0 0], 0.06 along [0 1 0], and next to nothing at right angles to both. The spins circle round the point at right angles to k, in Rashba's pattern. Their component along any one axis makes up at most 81% of their squared length, with each direction of k weighted by its splitting squared. But the spin–orbit field that splits the branches keeps less to one axis than the spins do, since they follow it more fully along some axes than along others. The field's share, which is the largest α² over the sum of α² along α's three principal axes, is 61%, and counts as the overall share. Rashba's pattern makes up 89% of the spins' squared length, with the same weights.", "Spins at the conduction edge: the band's two branches lie 5.3 meV apart. The edge lies 0.094 Å⁻¹ from the zone-boundary point k = (0.5, 0.5, 0), where time reversal makes them meet, and 7.0 meV lower than the band there. That is more than the splitting, so the edge has been moved by something else, and no linear coefficient describes it. Close to that point the band's branches part by 2αk, with α of 0.11 eV Å along [2 3 0] and under 0.05 across it, which doesn't count as the edge's.", "The remaining notes are on the crystal's structure and ground state.", "The ground state's band edges weren't searched for again with spin–orbit coupling, so its gap with that may be too wide."]}, "run_times": {"this_property": ["r²SCAN single point (42 atoms, 2×2×2 k-mesh): 40 s on 4 vCPUs (Intel Xeon).", "r²SCAN single point (42 atoms, 45 k-points): 60 s on 16 vCPUs (Intel Xeon).", "r²SCAN single point with band energies, 3 runs (42 atoms, 2×2×2 k-mesh): from 62 s (bands at 25 k-points) to 2.1 min (bands at 44 k-points) on 16 vCPUs (Intel Xeon), summing to 4.8 min.", "r²SCAN+SOC single point with band energies (42 atoms, 2×2×2 k-mesh, with a search for the band edges over many further k-points): 12 min on 16 vCPUs (Intel Xeon).", "Together these used 4.8 vCPU-hours."]}}